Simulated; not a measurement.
{"formula": "CuFeO(PO4)", "space_group": "Pnma", "property": "electric field gradients and quadrupole couplings", "method": {"name": "r²SCAN+U (U = 2.5 eV on Fe)", "program": "dft", "known_error": "In our tests on 74 crystals, none a known magnet or with a U, 83 quadrupole couplings lay typically 10% from the measured ones, but small ones can be far off, and in four salts with nearly degenerate d orbitals Fe's Mössbauer splittings were mostly 1.6 to 3 times too large."}, "notes": ["The gradients are for atoms at rest. Vzz is the tensor's principal value of largest size. A coupling is the size of eQVzz/h, for the isotope's tabulated quadrupole moment Q (Stone, IAEA, INDC(NDS)-0833, 2021). A site's number counts its element's sites in the structure's order.", "The remaining notes are on the crystal's structure and ground state.", "r²SCAN+U can choose the wrong magnetic order, or give one to a crystal that really has none."], "caution": "Some of these results are doubtful; see the notes after them.", "structure": {"cell": {"a": 7.582, "b": 6.408, "c": 7.146}, "sites": [["Cu", "4a", 0, 0, 0], ["Fe", "4c", 0.1754, 0.25, 0.2871], ["P", "4c", 0.3919, 0.25, 0.869], ["O", "4c", 0.0684, 0.25, 0.5312], ["O", "4c", 0.236, 0.25, 0.0039], ["O", "4c", 0.415, 0.25, 0.3695], ["O", "8d", 0.1236, 0.5564, 0.2399]], "relaxed_in": "r²SCAN+U (U = 2.5 eV on Fe)", "starting_structure": "a measured one from the Crystallography Open Database"}, "values": {"sites": {"Cu": {"Vzz_1e21_V_per_m2": -13.8, "asymmetry": 0.29, "isotope": "63Cu", "quadrupole_coupling_size_MHz": 73.5, "highest_NQR_line_MHz": 37.2}, "Fe": {"Vzz_1e21_V_per_m2": -3.69, "asymmetry": 0.72}, "P": {"Vzz_1e21_V_per_m2": -1.32, "asymmetry": 0.94}, "O1": {"Vzz_1e21_V_per_m2": 9.65, "asymmetry": 0.11, "isotope": "17O", "quadrupole_coupling_size_MHz": 5.97, "highest_NQR_line_MHz": 1.79}, "O2": {"Vzz_1e21_V_per_m2": 9.08, "asymmetry": 0.07, "isotope": "17O", "quadrupole_coupling_size_MHz": 5.62, "highest_NQR_line_MHz": 1.68}, "O3": {"Vzz_1e21_V_per_m2": -4.96, "asymmetry": 0.24, "isotope": "17O", "quadrupole_coupling_size_MHz": 3.07, "highest_NQR_line_MHz": 0.91}, "O4": {"Vzz_1e21_V_per_m2": 9.48, "asymmetry": 0.89, "isotope": "17O", "quadrupole_coupling_size_MHz": 5.87, "highest_NQR_line_MHz": 1.58}}}, "ground_state": {"method": "r²SCAN+U", "program": "dft", "energy_above_hull_meV_per_atom": 0, "magnetic_order": "antiferromagnetic"}, "notes_on_the_results": {"notes": ["By Löwdin's projections, Cu's d orbitals hold 9.28 electrons, and dxy + dx²−y² − (dxz + dyz)/2 − dz² is −0.61, with z along the axis of Vzz. These counts move charge from anions to cations, so they compare only between sites with like neighbours, and to about 0.03 electron. A positive imbalance makes Vzz more positive, but uneven p orbitals, which aren't counted, often outweigh it.", "The gradients are those of the magnetic state, whose order, uneven filling of the orbitals or slight distortion can give a site a gradient or an asymmetry that the structure's symmetry forbids. Where it makes a site's atoms differ, the largest is given. Vzz runs from −3.69 to −3.18 at Fe, from −1.32 to +1.29 at P and from −4.96 to −3.42 at O3. An NQR line leaves out the hyperfine field of that order, which would split it.", "Where the asymmetry is near 1, Vzz's sign and axis say little.", "The remaining notes are on the crystal's structure and ground state.", "In its magnetic order, a distortion shifts atoms by up to 0.02 Å, which is averaged out in the structure that is given.", "The crystal has moments on Cu, which has no U, and in our tests on such compounds the gap in r²SCAN+U was typically a third of HSE06's."]}, "run_times": {"this_property": ["r²SCAN+U single point with electric field gradients (64 atoms, 60 k-points, spin-polarised): 4.4 min on 16 vCPUs (AMD EPYC).", "r²SCAN+U single point (64 atoms, 60 k-points, spin-polarised): 5.7 min on 16 vCPUs (AMD EPYC).", "Together these used 2.7 vCPU-hours."]}}